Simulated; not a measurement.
{"formula": "Ti2Co3Ge2", "space_group": "R3m", "property": "relaxed structure and formation energy", "method": {"name": "r²SCAN", "program": "dft", "known_error": "On magnetic metals in our tests, it missed measured formation enthalpies by 0.08 eV per atom and volumes by 2% on average. Its competing phases and elements may have used any of our builds. Put on one zero, their energies agreed within 0.13 meV per atom in nine of ten, but about one magnetic run in fifty ended in another state."}, "notes": ["A learned potential took the relaxation's first steps, and DFT finished it. No distortion of lower symmetry was looked for, except any that an order of spins or orbitals brings, so the crystal may be unstable against one.", "The hull is built from a list of measured and predicted phases of these elements, in the same method. Most of those were relaxed by a learned potential and then loosely by DFT, which in a few left the potential's cell as it was.", "In our tests the cohesive energies of 22 transition metals missed by 0.4 eV per atom on average, and a compound carries its elements' errors in proportion.", "The states at the Fermi level are averaged over about 0.1 eV.", "A label such as Ti1 counts that element's sites, in the structure's order.", "The formation energy is relative to ω-Ti (lower in r²SCAN than its usual form), ferromagnetic fcc Co (lower in r²SCAN than its usual form) and diamond Ge.", "Our list of phases has no other structure of this formula, so none was compared.", "r²SCAN puts the magnetic metals Cr, Fe and Co too low in energy beside many of their compounds, so one that has been made can seem unstable, most of all where that element is among its competing phases. In our tests, the formation energies of CoSb, Co₂P, Zr₂Co, HfCo₂, FeGe, FeSi and Cr₃Si lay about 0.1 to 0.2 eV per atom above measured ones, but those of Pt's alloys with Cr or Fe (CrPt₃, FePt, FePt₃ and Fe₃Pt) lay about as far below.", "r²SCAN can give a metal moments that are too large, or that the real one lacks, and can choose the wrong order."], "structure": {"cell": {"a": 4.026, "c": 19.64}, "sites": [["Ti", "3a", 0, 0, 0], ["Ti", "3a", 0, 0, 0.4886], ["Co", "3a", 0, 0, 0.122], ["Co", "3a", 0, 0, 0.6168], ["Co", "3a", 0, 0, 0.8714], ["Ge", "3a", 0, 0, 0.249], ["Ge", "3a", 0, 0, 0.7421]], "relaxed_in": "r²SCAN", "before_relaxation": {"source": "a guess, made by putting other elements into another crystal's structure, and relaxing or resizing it with learned potentials", "space_group": "R3m", "cell": {"a": 4.042, "c": 19.591}, "sites": [["Ti", "3a", 0, 0, 0], ["Ti", "3a", 0, 0, 0.4885], ["Co", "3a", 0, 0, 0.1224], ["Co", "3a", 0, 0, 0.6172], ["Co", "3a", 0, 0, 0.8707], ["Ge", "3a", 0, 0, 0.2487], ["Ge", "3a", 0, 0, 0.7422]]}}, "values": {"formation_energy_eV_per_atom": -0.518, "energy_above_hull_meV_per_atom": 15, "cohesive_energy_eV_per_atom": 4.99, "band_gap_eV": 0.0, "states_at_fermi_level_per_eV_per_atom": 0.52, "unenhanced_sommerfeld_coefficient_mJ_per_K2_per_mol_of_atoms": 1.23, "density_g_per_cm3": 7.55, "volume_Å3_per_atom": 13.13, "magnetic_order": "ferromagnetic", "kind_of_order_is_decided_in_this_method": true, "net_moment_μB_per_formula_unit": 1.0, "dimensions_of_bonding": 3, "is_polar": true, "nearest_neighbours_Å": {"Ti–Co": 2.4, "Co–Ge": 2.42}, "neighbours": {"Ti1": "5 Co (1 at 2.40 and 4 at 2.52 Å) and 6 Ge (3 at 2.76 and 3 at 2.85 Å)", "Ti2": "7 Co (3 at 2.41 and 4 at 2.52 Å) and 6 Ge (3 at 2.80 and 3 at 2.97 Å)", "Co1": "4 Ti (1 at 2.40 and 3 at 2.41 Å), 4 Ge (1 at 2.49 and 3 at 2.50 Å) and 3 Co at 2.84 Å", "Co2": "4 Ge (3 at 2.42 and 1 at 2.46 Å), 4 Ti at 2.52 Å and 3 Co at 2.79 Å", "Co3": "4 Ge (3 at 2.48 and 1 at 2.54 Å), 4 Ti at 2.52 Å and 6 Co (3 at 2.79 and 3 at 2.84 Å)", "Ge1": "7 Co (3 at 2.42, 3 at 2.48 and 1 at 2.49 Å) and 6 Ti (3 at 2.85 and 3 at 2.97 Å)", "Ge2": "5 Co (1 at 2.46, 3 at 2.50 and 1 at 2.54 Å) and 6 Ti (3 at 2.76 and 3 at 2.80 Å)"}, "shortest_distances_of_other_pairs_Å": {"Ti–Ti": 3.83, "Ge–Ge": 3.9}, "lowest_mixture_of_other_formulas": [{"formula": "Co2TiGe", "space_group": "Fm-3m", "share_of_atoms": 0.571, "formation_energy_eV_per_atom": -0.504, "structure_is_from": "the Materials Project"}, {"formula": "TiCoGe", "space_group": "Ima2", "share_of_atoms": 0.429, "formation_energy_eV_per_atom": -0.574, "structure_is_by_analogy": true}], "energy_above_that_mixture_meV_per_atom": 15}, "notes_on_the_results": {"notes": ["The relaxed crystal is itself among the listed phases, one built by analogy with a form of Ti₂Co₃Sn₂."]}, "run_times": {"relaxation_and_ground_state": ["The learned potential PET-OMat, first guess at the structure, which DFT may not use (7 atoms): 11 s on 4 vCPUs (AMD EPYC).", "r²SCAN single point (7 atoms, 108 k-points, spin-polarised): 9 s on 4 vCPUs (AMD EPYC).", "r²SCAN relaxation, 2 runs (spin-polarised): 20 s (7 atoms, 500 k-points, 6 steps) and 39 s (14 atoms, 224 k-points, 5 steps) on 16 vCPUs (AMD EPYC).", "r²SCAN single point, 7 runs: from 10 s (7 atoms, 500 k-points, light settings) to 46 s (14 atoms, 256 k-points, spin-polarised, light settings) on 4 vCPUs (AMD EPYC), summing to 3.1 min.", "r²SCAN single point, 5 runs (14 atoms, spin-polarised): from 19 s (250 k-points, light settings) to 34 s (432 k-points) on 16 vCPUs (AMD EPYC), summing to 2.3 min.", "r²SCAN single point with band energies (7 atoms, 864 k-points, bands at 213 k-points, spin-polarised): 22 s on 16 vCPUs (AMD EPYC).", "r²SCAN single point with band energies (7 atoms, 864 k-points, bands at 22 k-points, spin-polarised): 41 s on 4 vCPUs (AMD EPYC).", "Together these used 75 vCPU-minutes."]}}